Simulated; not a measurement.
{"formula": "Ba3Pt7Ag2", "space_group": "R-3m", "property": "Bader charges", "method": {"name": "r²SCAN, with Bader's analysis of the density", "program": "our DFT code", "known_error": "In our tests on over 100 crystals, our DFT code's and VASP's mean charges of an element differed by 0.01 e in the median, and by about 0.3 e at most, in perchlorates, where our DFT code's match a calculation with all the electrons."}, "notes": ["Sites are numbered by element in the order of the structure's list, and are given only where an element's atoms differ by 0.05 e or more.", "A Bader charge is not an oxidation state: in a salt it's usually smaller, and in an alloy it also counts how the atoms share the space.", "Our own script averages the atoms' charges, and gives any maximum of the density on a bond between two like atoms of a non-metal or metalloid to those atoms.", "Electrons between the atoms, as in an electride, count as an atom's unless the density has a maximum there.", "The values leave out spin–orbit coupling."], "structure": {"cell": {"a": 5.619, "c": 27.349}, "sites": [["Ba", "3a", 0, 0, 0], ["Ba", "6c", 0, 0, 0.1402], ["Pt", "3b", 0, 0, 0.5], ["Pt", "18h", 0.1661, 0.8339, 0.2502], ["Ag", "6c", 0, 0, 0.3329]], "relaxed_in": "r²SCAN", "starting_structure": "a calculated one from the Alexandria database"}, "values": {"mean_charges_e": {"Ba": 1.3, "Pt": -0.57, "Ag": 0.06}, "charges_of_unlike_sites_e": {"Ba1": 1.36, "Ba2": 1.27}, "mean_basin_volumes_Å3": {"Ba": 22.4, "Pt": 21.1, "Ag": 17.1}}, "ground_state": {"method": "r²SCAN", "program": "our DFT code", "energy_above_hull_meV_per_atom": 0, "magnetic_order": "none"}, "run_times": {"this_property": ["Our DFT code, r²SCAN single point with Bader charges (12 atoms, 392 k-points): 38 s on 4 vCPUs (AMD EPYC)."]}}